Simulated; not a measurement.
{"formula": "K3LiPb2Sn2", "space_group": "Cmcm", "property": "electric field gradients and quadrupole couplings", "method": {"name": "r²SCAN", "program": "dft", "known_error": "In our tests on 74 crystals, 83 quadrupole couplings of various elements lay typically 10% from the measured ones, and within 25% four times in five, though small ones can be far off."}, "notes": ["The gradients are for atoms at rest. Vzz is the tensor's principal value of largest size. A coupling is the size of eQVzz/h, for the isotope's tabulated quadrupole moment Q (Stone, IAEA, INDC(NDS)-0833, 2021). A site's number counts its element's sites in the structure's order.", "Spin–orbit coupling is left out, which can move the gradients at and beside Pb and Sn. In our tests it moved some heavy elements' by next to nothing, and Bi's in Bi₂Se₃ by over half.", "We haven't compared a gradient at Pb with measurement, so the known error doesn't cover it."], "caution": "Some of these results are doubtful; see the notes after them.", "values": {"sites": {"K1": {"Vzz_1e21_V_per_m2": -0.153, "asymmetry": 0.29, "isotope": "39K", "quadrupole_coupling_size_MHz": 0.223, "highest_NQR_line_MHz": 0.113}, "K2": {"Vzz_1e21_V_per_m2": -1.0, "asymmetry": 0.87, "isotope": "39K", "quadrupole_coupling_size_MHz": 1.45, "highest_NQR_line_MHz": 0.814}, "Li": {"Vzz_1e21_V_per_m2": -0.138, "asymmetry": 0.19, "Vzz_axis": "at 40° to its shortest bond (to Pb)", "isotope": "7Li", "quadrupole_coupling_size_MHz": 0.134, "highest_NQR_line_MHz": 0.067}, "Pb": {"Vzz_1e21_V_per_m2": -10.7, "asymmetry": 0.89}, "Sn": {"Vzz_1e21_V_per_m2": 6.36, "asymmetry": 0.61}}}, "structure": {"cell": {"a": 7.049, "b": 15.855, "c": 10.248}, "sites": [["K", "4c", 0, 0.2234, 0.25], ["K", "8f", 0, 0.3919, 0.5433], ["Li", "4a", 0, 0, 0], ["Pb", "8f", 0, 0.1736, 0.6015], ["Sn", "8g", 0.2139, 0.9625, 0.25]], "relaxed_in": "r²SCAN", "starting_structure": "a calculated one, made by putting other elements into a structure from the Materials Project or the Crystallography Open Database and relaxing it with the learned potential PET-OMat"}, "ground_state": {"method": "r²SCAN", "program": "dft", "energy_above_hull_meV_per_atom": 10, "magnetic_order": "none"}, "notes_on_the_results": {"notes": ["Where the asymmetry is near 1, Vzz's sign and axis say little.", "The remaining notes are on the crystal's structure and ground state.", "Spin–orbit coupling narrows the gap in r²SCAN little, if at all. In our tests on such compounds of Pb, Bi or Po, that gap was typically 20 to 30% narrower than HSE06's, which may itself be too wide."]}, "run_times": {"this_property": ["r²SCAN single point with electric field gradients (16 atoms, 72 k-points): 35 s on 4 vCPUs (Intel Xeon)."]}}